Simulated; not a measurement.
{"formula": "NbCo2B4", "space_group": "Immm", "property": "Bader charges", "method": {"name": "r²SCAN, with Bader's analysis of the density", "program": "our DFT code", "known_error": "In our tests on over 100 crystals, our DFT code's and VASP's mean charges of an element differed by 0.01 e in the median, and by about 0.3 e at most, in perchlorates, where our DFT code's match a calculation with all the electrons."}, "notes": ["Sites are numbered by element in the order of the structure's list, and are given only where an element's atoms differ by 0.05 e or more.", "A Bader charge is not an oxidation state: in a salt it's usually smaller, and in an alloy it also counts how the atoms share the space.", "Our own script averages the atoms' charges, and gives any maximum of the density on a bond between two like atoms of a non-metal or metalloid to those atoms.", "Electrons between the atoms, as in an electride, count as an atom's unless the density has a maximum there.", "The remaining notes are on the crystal's structure and ground state.", "r²SCAN puts the magnetic metals Cr, Fe and Co too low in energy beside many of their compounds, so one that has been made can seem unstable, most of all where that element is among its competing phases."], "structure": {"cell": {"a": 3.032, "b": 3.12, "c": 12.399}, "sites": [["Nb", "2a", 0, 0, 0], ["Co", "4j", 0.5, 0, 0.1867], ["B", "4i", 0, 0, 0.4239], ["B", "4j", 0.5, 0, 0.3476]], "relaxed_in": "r²SCAN", "starting_structure": "a calculated one, made by putting other elements into a structure from the Materials Project or the Crystallography Open Database and relaxing it with the learned potential PET-OMat"}, "values": {"mean_charges_e": {"Nb": 1.51, "Co": 0.24, "B": -0.5}, "charges_of_unlike_sites_e": {"B1": -0.69, "B2": -0.31}, "mean_basin_volumes_Å3": {"Nb": 10.4, "Co": 9.4, "B": 7.4}}, "ground_state": {"method": "r²SCAN", "program": "our DFT code", "energy_above_hull_meV_per_atom": 10, "magnetic_order": "none"}, "run_times": {"this_property": ["Our DFT code, r²SCAN single point with Bader charges (7 atoms, 1,600 k-points): 30 s on 4 vCPUs (AMD EPYC)."]}}